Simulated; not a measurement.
{"material": "amorphous SiO₂/largely crystalline HfO₂ with an oxide layer of 50% Mo and 50% Pm", "family": "dipole layers between amorphous silica and largely crystalline hafnia", "design": {"dopant": "Mo", "codopant": "Pm", "share": 50}, "added_cations_1e14_per_cm2": {"Mo": 3.63, "Pm": 3.63}, "method": "Learned potentials made this structure. NEP89 quenched the two films, and PET-MAD relaxed them, and then, with every mass set to 25 u, melted the middle of the stack at 5000 K, held it at 3200 K for 4.5 ps, cooled it to 1400 K in 9 ps and then to 100 K, and relaxed it. r²SCAN in our DFT code at 500 eV (PAW, Γ point, dipole correction) then relaxed it for up to 12 steps, towards 0.12 eV/Å. Atoms tagged 0 stayed where the potentials put them, and those tagged 2 moved as one body. The undoped stacks' and crystalline oxides' values were calculated beforehand in our DFT code, with the same PAW files. A threshold shift is the vacuum step of a blank, which is the same stack with a layer of HfO₂, less this stack's. The learned potential is poor for open 4f shells, so it melted La in place of Pm, and only the DFT relaxation tells the two apart. There Pm is trivalent, with its 4f electrons held in the core, so their levels are left out of the gap.", "check_against_measurements": "This method missed its check: for six elements, differences between mean shifts were 0.32 V off, where 0.25 was allowed and predicting no change gives 0.44. That supports a large change's direction, and not its size. The other quantities are unchecked. No measured shift was compared for Mo. No measured shift was compared for Pm.", "limits": "There is no silicon channel, gate metal or fixed charge, and the layer was put at the interface by hand. The potentials have no explicit long-range electrostatics. PET-MAD's energies favour large dipoles more than r²SCAN's do, so it probably exaggerates differences between layers. The slab's free faces can set its gap. The melt's height is fixed by an assumed volume for each oxide, which the added thickness mostly repeats.", "note": "This is one small glass. Its step scatters from glass to glass by 0.6 to 1.2 V, depending on the layer, so only the mean of many is a prediction. A state's shares are as our DFT code divides it among the atoms, and another division would give other shares.", "caution": "Some of these results are doubtful; see the notes after them.", "zero_of_the_shifts": "The blank only adds HfO₂ to HfO₂, which should shift nothing, yet its vacuum step lies 0.26 ± 0.05 V from that of the stack with no layer, for an unknown cause. So the zero of these shifts is unsure by about that much, and those from the blank were mostly more negative than the measured ones.", "threshold_shift_of_all_cells_V": {"mean": -0.366, "standard_error": 0.074, "cells": 124, "mean_from_the_stack_with_no_layer": -0.095}, "r2SCAN": {"vacuum_step_hafnia_less_silica_eV": -1.378, "slab_gap_eV": 3.173, "highest_filled_state_shares": {"O": 0.95, "Si": 0.04, "Hf": 0.0, "Pm": 0.01, "Mo": 0.0}, "lowest_empty_state_shares": {"O": 0.39, "Si": 0.0, "Hf": 0.02, "Pm": 0.07, "Mo": 0.52}, "threshold_shift_V": 0.61, "largest_force_left_eV_per_angstrom": 1.488, "dopants": {"Mo": {"effective_coordination_number": 3.85, "oxygen_bond_angstrom": 1.77, "share_of_its_oxygens_on_Si": 0.0, "share_of_its_oxygens_on_Hf": 0.44}, "Pm": {"effective_coordination_number": 5.3, "oxygen_bond_angstrom": 2.326, "share_of_its_oxygens_on_Si": 0.35, "share_of_its_oxygens_on_Hf": 0.35}}, "Si_O_Si_bridges": 47, "oxygens_on_one_Si": 3, "O_O_bonds": 0}, "structure_from_the_learned_potentials": {"cell_angstrom": [10.5, 10.5, 30.0], "elements": "O Si Si O O Si Si O O Si O O O O O O Si Si O O O O O Si O O O O O Si O O Si Si Si O O O O O Si O Si O O Si O Si O O O O O O Si Si Si O Si O Si O O O O O Si Si Si O O O O O Hf O O O O O Hf O Hf O Hf O O O O Hf O O O O O Hf O Hf Hf O Hf O O Hf Hf O O O O Hf O O Hf O O Hf Hf O Hf Hf O Hf Hf O O O Hf O O O O Hf O Hf O O Hf Hf O O O O O O O O Pm O O O O Pm O O Mo O Pm O Mo Pm O O O O O Mo O O O Mo", "tags": "10001001011011011111001100001111101001110010110010011001110010110010011122221221212122121122222112222121121211221221121211111121211221122211111111111111111111111111111111", "positions_angstrom": [[1.127, 3.739, 10.864], [0.858, 0.258, 6.494], [0.683, 7.931, 6.146], [0.767, 7.976, 7.776], [5.001, 5.148, 14.638], [5.648, 7.048, 6.401], [1.409, 3.101, 6.559], [6.88, 3.059, 12.225], [6.904, 7.275, 5.349], [3.184, 1.204, 11.611], [0.186, 9.205, 12.064], [8.52, 2.298, 8.022], [4.487, 2.209, 11.977], [4.313, 0.128, 10.683], [2.857, 6.079, 7.866], [2.537, 10.35, 12.341], [2.85, 6.283, 12.066], [5.967, 1.873, 11.538], [9.614, 7.018, 11.098], [1.896, 8.918, 10.127], [10.346, 3.455, 6.301], [1.143, 9.414, 5.612], [2.225, 2.222, 12.662], [9.555, 8.649, 10.99], [4.306, 6.373, 5.745], [8.108, 4.556, 6.8], [7.948, 8.412, 7.433], [8.141, 2.042, 5.549], [8.179, 9.159, 11.54], [7.628, 2.581, 9.327], [8.815, 4.703, 11.907], [2.456, 6.258, 10.489], [5.456, 6.854, 11.141], [8.178, 8.204, 5.812], [5.675, 9.846, 10.862], [1.36, 10.481, 8.017], [1.685, 6.778, 5.618], [2.486, 1.639, 10.184], [6.391, 9.482, 9.43], [2.318, 7.73, 12.55], [8.206, 0.493, 6.102], [6.148, 6.028, 7.549], [8.526, 3.054, 11.973], [6.993, 0.261, 7.197], [2.318, 5.005, 12.839], [1.81, 9.066, 11.767], [1.627, 2.932, 8.146], [8.802, 3.104, 6.625], [9.922, 9.263, 9.54], [5.395, 8.51, 7.13], [6.852, 3.969, 9.051], [8.792, 2.597, 10.45], [4.879, 6.406, 9.695], [9.749, 0.4, 6.616], [2.838, 5.842, 6.272], [2.117, 3.104, 9.691], [8.476, 5.924, 10.827], [6.976, 6.298, 11.428], [6.639, 9.308, 7.866], [1.596, 1.596, 5.926], [1.473, 3.62, 12.519], [2.412, 4.269, 5.986], [5.444, 8.398, 11.534], [6.394, 1.744, 9.943], [9.667, 7.594, 5.623], [8.064, 9.692, 5.107], [3.431, 5.696, 9.335], [0.899, 9.18, 8.867], [7.376, 5.182, 8.117], [8.394, 5.872, 9.202], [0.387, 3.754, 13.731], [3.436, 4.09, 9.521], [4.644, 6.548, 23.081], [4.314, 8.298, 24.892], [3.165, 10.048, 24.466], [7.122, 4.798, 24.846], [6.134, 6.375, 19.086], [9.567, 8.301, 24.889], [7.165, 10.052, 22.886], [3.401, 1.15, 20.93], [0.501, 1.299, 23.36], [7.212, 0.781, 15.281], [5.758, 4.798, 23.368], [0.791, 1.273, 21.072], [3.168, 3.048, 24.464], [1.87, 4.804, 24.842], [10.206, 6.306, 15.458], [7.171, 6.542, 22.884], [7.325, 3.589, 16.055], [7.258, 9.853, 20.772], [4.641, 3.048, 23.073], [4.64, 10.051, 23.082], [9.892, 6.552, 23.076], [1.869, 1.299, 24.832], [9.566, 4.804, 24.893], [2.094, 10.023, 20.748], [3.22, 8.369, 20.538], [8.421, 6.549, 24.469], [5.756, 1.301, 23.371], [9.564, 1.294, 24.888], [8.42, 3.05, 24.474], [6.598, 3.629, 19.064], [1.916, 3.052, 22.88], [2.245, 3.026, 20.751], [4.727, 4.81, 19.547], [7.171, 3.049, 22.888], [0.577, 1.348, 17.216], [9.892, 3.053, 23.084], [9.109, 2.722, 20.046], [7.49, 5.142, 17.739], [9.886, 10.049, 23.071], [7.125, 8.298, 24.838], [10.212, 1.309, 19.151], [1.916, 10.046, 22.879], [1.92, 6.548, 22.88], [7.418, 3.239, 20.852], [7.332, 6.546, 20.762], [4.31, 1.303, 24.892], [2.164, 6.547, 20.699], [3.168, 6.548, 24.467], [2.486, 4.882, 16.166], [4.858, 1.264, 19.453], [10.038, 4.731, 19.638], [8.932, 10.346, 19.762], [0.639, 6.554, 19.348], [9.384, 4.33, 17.684], [0.507, 4.803, 23.365], [3.304, 4.794, 21.045], [1.873, 8.301, 24.836], [3.389, 0.037, 18.6], [0.743, 8.37, 21.207], [8.419, 10.048, 24.468], [7.122, 1.303, 24.847], [9.978, 8.311, 19.418], [6.052, 8.223, 21.237], [4.312, 4.794, 24.887], [0.505, 8.302, 23.361], [5.754, 8.3, 23.368], [5.976, 4.826, 21.249], [3.827, 3.014, 19.277], [8.613, 6.27, 19.093], [8.534, 8.178, 20.821], [0.985, 3.161, 19.181], [6.295, 1.38, 21.054], [0.831, 4.756, 21.249], [8.571, 4.902, 21.133], [4.584, 8.216, 18.62], [5.611, 1.579, 17.492], [5.986, 10.028, 19.252], [5.147, 4.793, 17.364], [7.522, 6.346, 16.215], [0.447, 3.756, 15.913], [9.274, 8.289, 17.47], [6.432, 0.352, 12.015], [9.251, 7.749, 15.702], [4.488, 6.18, 12.243], [8.588, 10.316, 13.416], [9.101, 2.031, 13.026], [2.181, 0.389, 17.13], [7.208, 5.59, 14.062], [8.502, 1.51, 17.658], [3.031, 1.461, 16.122], [4.191, 7.273, 16.347], [3.406, 6.256, 19.029], [8.004, 7.822, 14.301], [4.118, 5.543, 16.104], [10.064, 9.154, 15.06], [0.877, 9.928, 19.068], [2.095, 9.389, 16.351], [7.137, 1.87, 16.632]]}, "structure_after_r2SCAN": {"cell_angstrom": [10.5, 10.5, 30.0], "elements": "O Si Si O O Si Si O O Si O O O O O O Si Si O O O O O Si O O O O O Si O O Si Si Si O O O O O Si O Si O O Si O Si O O O O O O Si Si Si O Si O Si O O O O O Si Si Si O O O O O Hf O O O O O Hf O Hf O Hf O O O O Hf O O O O O Hf O Hf Hf O Hf O O Hf Hf O O O O Hf O O Hf O O Hf Hf O Hf Hf O Hf Hf O O O Hf O O O O Hf O Hf O O Hf Hf O O O O O O O O Pm O O O O Pm O O Mo O Pm O Mo Pm O O O O O Mo O O O Mo", "tags": "10001001011011011111001100001111101001110010110010011001110010110010011122221221212122121122222112222121121211221221121211111121211221122211111111111111111111111111111111", "positions_angstrom": [[1.148, 3.77, 10.668], [0.858, 0.258, 6.494], [0.683, 7.931, 6.146], [0.767, 7.976, 7.776], [4.27, 4.142, 14.357], [5.648, 7.048, 6.401], [1.409, 3.101, 6.559], [6.986, 2.921, 12.357], [6.904, 7.275, 5.349], [3.222, 1.253, 11.643], [0.18, 9.1, 12.063], [8.52, 2.298, 8.022], [4.609, 2.095, 12.126], [4.307, 0.056, 10.78], [2.857, 6.079, 7.866], [2.417, 10.47, 12.313], [2.837, 6.32, 12.07], [6.059, 1.768, 11.592], [9.7, 6.856, 11.081], [1.917, 8.953, 10.116], [10.346, 3.455, 6.301], [1.143, 9.414, 5.612], [2.303, 2.39, 12.58], [9.597, 8.483, 10.966], [4.306, 6.373, 5.745], [8.108, 4.556, 6.8], [7.948, 8.412, 7.433], [8.141, 2.042, 5.549], [8.167, 8.866, 11.491], [7.654, 2.589, 9.348], [8.702, 4.569, 11.866], [2.486, 6.277, 10.486], [5.453, 6.807, 11.121], [8.178, 8.204, 5.812], [5.663, 9.765, 10.862], [1.36, 10.481, 8.017], [1.685, 6.778, 5.618], [2.662, 1.685, 10.155], [6.376, 9.474, 9.428], [2.456, 7.821, 12.52], [8.206, 0.493, 6.102], [6.148, 6.028, 7.549], [8.699, 2.888, 12.047], [6.993, 0.261, 7.197], [2.113, 5.106, 12.814], [1.81, 9.114, 11.748], [1.627, 2.932, 8.146], [8.802, 3.104, 6.625], [9.927, 9.205, 9.553], [5.395, 8.51, 7.13], [6.852, 3.969, 9.051], [8.824, 2.465, 10.489], [4.876, 6.442, 9.667], [9.749, 0.4, 6.616], [2.838, 5.842, 6.272], [2.226, 3.109, 9.619], [8.474, 5.84, 10.851], [6.914, 6.145, 11.376], [6.639, 9.308, 7.866], [1.596, 1.596, 5.926], [1.41, 3.684, 12.297], [2.412, 4.269, 5.986], [5.433, 8.33, 11.541], [6.41, 1.777, 9.992], [9.667, 7.594, 5.623], [8.064, 9.692, 5.107], [3.444, 5.715, 9.319], [0.899, 9.18, 8.867], [7.376, 5.182, 8.117], [8.38, 5.874, 9.208], [0.004, 3.595, 13.136], [3.525, 4.111, 9.486], [4.28, 5.23, 22.617], [3.95, 6.979, 24.428], [2.802, 8.73, 24.002], [6.759, 3.48, 24.381], [5.762, 5.078, 18.65], [9.204, 6.983, 24.425], [6.802, 8.733, 22.422], [2.993, -0.178, 20.537], [0.138, -0.02, 22.895], [6.802, -0.236, 14.89], [5.395, 3.479, 22.903], [0.412, -0.041, 20.599], [2.805, 1.729, 23.999], [1.507, 3.485, 24.378], [9.739, 5.419, 15.128], [6.808, 5.224, 22.42], [6.81, 2.447, 15.726], [6.9, 8.578, 20.31], [4.278, 1.73, 22.609], [4.276, 8.733, 22.617], [9.529, 5.233, 22.612], [1.506, -0.02, 24.368], [9.203, 3.485, 24.428], [1.699, 8.67, 20.287], [2.85, 7.008, 20.2], [8.058, 5.23, 24.005], [5.393, -0.018, 22.906], [9.201, -0.024, 24.423], [8.056, 1.731, 24.01], [6.296, 2.395, 18.559], [1.552, 1.734, 22.415], [1.844, 1.7, 20.286], [4.34, 3.472, 19.123], [6.808, 1.73, 22.424], [0.379, -0.169, 16.817], [9.528, 1.734, 22.62], [8.738, 1.443, 19.563], [7.068, 3.989, 17.261], [9.522, 8.73, 22.607], [6.762, 6.98, 24.374], [9.851, 0.007, 18.656], [1.552, 8.727, 22.414], [1.557, 5.23, 22.415], [7.033, 1.918, 20.357], [6.976, 5.248, 20.321], [3.947, -0.016, 24.427], [1.767, 5.222, 20.233], [2.805, 5.229, 24.003], [1.918, 3.921, 16.018], [4.381, -0.152, 19.03], [9.645, 3.414, 19.19], [8.533, 9.1, 19.331], [0.253, 5.249, 18.874], [8.997, 3.19, 17.171], [0.143, 3.484, 22.9], [2.919, 3.469, 20.618], [1.509, 6.982, 24.372], [2.937, -1.51, 18.318], [0.359, 7.025, 20.762], [8.056, 8.729, 24.004], [6.759, -0.016, 24.382], [9.534, 6.965, 18.948], [5.657, 6.91, 20.736], [3.949, 3.476, 24.422], [0.142, 6.984, 22.897], [5.391, 6.981, 22.903], [5.61, 3.502, 20.789], [3.47, 1.666, 18.882], [8.261, 5.038, 18.674], [8.152, 6.894, 20.399], [0.581, 1.859, 18.721], [5.883, 0.079, 20.596], [0.445, 3.448, 20.784], [8.185, 3.588, 20.673], [4.296, 6.891, 18.455], [5.127, 0.337, 17.123], [5.634, 8.725, 18.786], [4.684, 3.508, 16.963], [7.035, 5.202, 15.751], [-0.088, 3.309, 15.37], [8.58, 7.186, 17.11], [6.539, 0.231, 11.948], [8.696, 6.813, 15.296], [4.502, 6.087, 12.25], [8.5, 9.987, 13.311], [9.0, 1.641, 13.04], [1.675, -1.472, 16.764], [6.338, 4.897, 13.576], [8.112, 0.356, 17.238], [2.738, -1.02, 15.535], [3.926, 6.195, 16.213], [3.033, 4.931, 18.606], [7.477, 6.878, 13.988], [3.6, 4.492, 15.931], [9.484, 8.298, 14.789], [0.423, 8.569, 18.679], [1.185, 7.423, 16.409], [6.671, 0.765, 16.329]]}, "notes_on_the_results": {"known_limit": "Where our DFT code holds a lanthanide's 4f shell in the core, it uses pslibrary's PAW files with an added f projector. That projector was set by agreement with VASP, so a repeat in VASP isn't wholly independent. "}, "run_times": ["melt and quench of 2 cells with the learned potential PET-MAD, 64 runs (170 atoms): 2,472 to 7,018 s each on 4 vCPUs (AMD EPYC, Intel Xeon).", "r²SCAN relaxation in our DFT code, 126 runs (170 atoms): 130 to 1,284 s each on 16 vCPUs (AMD EPYC, Intel Xeon).", "HSE06 single point in our DFT code, 4 runs (170 atoms): 498 to 1,972 s each on 16 vCPUs (AMD EPYC, Intel Xeon)."]}